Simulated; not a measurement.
{"property": "core-level binding energies and their shifts (XPS)", "surface": "Si₀.₅Ge₀.₅(100)-(2×1), with one H on each dimer atom", "species": "IMe (1,3-dimethylimidazol-2-ylidene), after a reaction on the surface. It has become C5H9N2 (with H from the slab, with no bond to the surface). Within the slab 1 Ge–H bond opened.", "structure_from": "r²SCAN+rVV10 in our DFT code relaxed it, after a search with a learned potential. That search was for the whole adsorbate and met this product on the way, so other products may lie lower, and the barrier to it wasn't calculated. In that functional it lies at -1.17 eV from the clean slab and the free adsorbate.", "series": ["Core levels of the products of the adsorption of IMe on H-ended (100) faces, changing the semiconductor"], "slab": "The slab was cut from the bulk crystal, with 7 atomic layers and an H-capped back. The lowest 2 layers and their H are held. Here its cell has 28 Si, 28 Ge, 32 H, 5 C and 2 N in all, on 1.22 nm², which makes 0.82 of the added species per nm². The alloy is one random arrangement, with each layer half Ge and every dimer Si–Ge, whereas Ge gathers at a real face.", "definition": "A binding energy is the energy that takes one electron out of that atom's core shell, with the other electrons relaxed and the nuclei held, as in the main line of an X-ray photoelectron spectrum (XPS). It counts from the clean face's vacuum level, with the substrate's own lines held where they are on the clean face, as spectra are aligned in practice. A measured spectrum counts from the sample's Fermi level, and so lies several eV lower, so it's the distances between the lines here, the substrate's included, that compare with one. A shift is this line less the other, so that a positive one is a higher binding energy. Its initial-state part is the change in the depth of the shell's Kohn–Sham level without a hole, and its final-state part is the rest, which is negative where the hole is better screened. Satellites, multiplets and vibrations are left out.", "method": "Plane-wave PAW DFT in VASP 6.6.1, in r²SCAN, HSE06 and PBEsol, all on that one structure, with a cutoff of 450 eV, real-space projectors, Gaussian smearing of 0.05 eV, a shifted 2×2 mesh, and the Coulomb kernel cut off across the vacuum. The PAW files are Si_GW, Ge_d, H, C and N_GW. Each energy is the difference of two self-consistent total energies, with and without the hole (ΔSCF). The hole is spherical and has no spin, and the rest of the core is frozen. The runs have no spin. The electron leaves the slab. Our own classical correction turns the thin slab, with a hole in every cell, into a thick solid with one hole. It treats the hole as a charge in a layered dielectric (after Komsa and Pasquarello, Phys. Rev. Lett. 110, 095505, 2013), whose permittivity is the slab's own answer to a field in r²SCAN. With a hole the bands' fillings are held, with few or no empty bands, so VASP's warnings of too few bands and of their order are expected. The energy is minimised until a step gains under 3 meV, or for at most 16 steps (twice, if those still gain over 30), in PBEsol from the ground state's orbitals, and then in each other functional from the last one's. That aims at the state which grows out of the ground state, though where the hole pulls an empty level down, electrons can drift into it. Ge's 3d shell is in the valence, so a hole in its 3p shell stands in for one in 3d. HSE06 took one point of that mesh, plus r²SCAN's change from there to the whole mesh. Charges are Bader's, from critic2, and count the hole's own. They're only a rough guide to a shift, since a hole makes its atom's basin swell, and the border between two atoms of one element moves easily. So a species' gain of Bader electrons overstates what the hole draws from the slab, most of all where its atom is bonded to the surface. A bond here is a distance within about 0.4 Å of the sum of two covalent radii.", "scale": "The calculation gives only differences, so each functional is made to match one measured line of each element, which no shift depends on: N 1s at 405.52 eV in NH3 gas (as given by Jana and Herbert, 2023); C 1s at 290.84 eV in CH4 gas (as given by Wang and Chong, 2025); Ge 3d5/2 at 36.85 eV in GeH4 gas (our estimate from the unresolved doublet's 36.9 eV in Perry and Jolly, 1973, on a later calibration); Si 2p3/2 at 107.1 eV in SiH4 gas (our estimate from the 107.3 eV that Ozaki et al., 2016 give for Si 2p, which we take for the doublet's centre).", "known_errors": "Our lab check was on bare and ended faces of Si, Ge, diamond and SiC, small organic molecules on Si and Ge, and bare III–V faces. r²SCAN missed 31 measured shifts between two lines of one element in one sample by 0.12 eV on average, or 25% of their mean size (HSE06 by 0.12 eV and PBEsol by 0.14 eV), and by 0.6 at most, and had the right sign in 24 of the 25 of 0.2 eV or more. It missed 6 distances between lines of unlike elements by 0.17 eV on average, or 0.06% (HSE06 by 0.16 eV and PBEsol by 0.24 eV), and by 0.3 at most. In a change of those from one species or surface to another it missed by 0.23 eV, or 25% of the changes' mean size. That met our own marks. On the molecules by which we chose the PAW files, r²SCAN's shifts differed on average from those of all-electron PySCF, whose whole core relaxes, by 0.04 eV for N (1%; 8 molecules; 0.02 eV in the final-state part alone), 0.05 eV for C (1%; 10 molecules; 0.03 eV in the final-state part alone), 0.04 eV for Ge (1%; 5 molecules; 0.10 eV in the final-state part alone) and 0.18 eV for Si (7%; 6 molecules; 0.11 eV in the final-state part alone). In tests on a few insulators and semiconductors, a line moved by 0.03 eV on average and 0.16 at most with the holes twice as far apart, at the same coverage (21 holes, in PBEsol); by 0.03 eV on average and 0.10 at most with a thicker slab (9 holes, in PBEsol); by 0.01 eV on average and 0.08 at most with a finer k-mesh (15 holes, in PBEsol); by 0.03 eV on average and 0.13 at most with a cutoff of 600 eV and exact projectors (9 holes, in r²SCAN). Between our thin slabs of one compound, the distance of the substrate's own lines from each other varies by up to about 0.4 eV (0.7 in SrTiO₃). No shift of a surface species from a free molecule was checked against measurements, and such a one also has the error of the face's vacuum level. The lines are for this coverage, and include the field of the species in the other cells. In three PBEsol tests outside metals, a quarter of the coverage moved a line by 0.14 to 0.37 eV, or 14 to 27% of the species' change to the vacuum level. A line also depends on its structure: bonds 0.02 Å shorter moved one molecule's Hf 4f by 0.22 eV.", "substrate": {"about": "Its own lines are of a hole on one atom near the clean slab's middle, which is only 4 Å under its outermost atoms, moved by their initial-state shifts to the mean of that element's atoms there.", "binding_energy_eV": {"Si 2p3/2": {"r²SCAN": 103.95, "HSE06": 104.0, "PBEsol": 104.08}, "Ge 3d5/2": {"r²SCAN": 33.63, "HSE06": 33.68, "PBEsol": 33.69}}, "standard_deviation_of_those_atoms'_levels_in_r²SCAN_eV": {"Si": 0.18, "Ge": 0.12}, "electronic_permittivity_in_the_slab's_middle_in_r²SCAN": 12.8, "change_of_the_vacuum_level_from_the_clean_face's_in_r²SCAN_eV": -1.06}, "lines": [{"line": "N 1s", "atom": "N1", "which_is": "N in C5H9N2 (which has no bond to the surface), bonded to 3 C", "atoms_like_it_with_itself": 2, "bond_lengths_ang": {"C": [1.38, 1.39, 1.44]}, "height_over_the_clean_face's_outermost_heavy_atom_ang": 2.8, "doubt": "The hole draws much of an electron from the slab, although its species has no bond to the surface. That state may be weak in a spectrum, whose main line would then lie higher.", "binding_energy_eV": {"r²SCAN": 404.91, "HSE06": 404.84, "PBEsol": 405.01}, "shifts": [{"from": "free IMe's N bonded to 3 C", "eV": {"r²SCAN": -0.9, "HSE06": -1.0, "PBEsol": -0.96}, "initial-state_part_in_r²SCAN_eV": 1.3, "final-state_part_in_r²SCAN_eV": -2.2}], "in_r²SCAN": {"bader_charge_without_and_with_the_hole_e": [-1.32, -1.22], "species'_gain_of_bader_electrons_with_the_hole": 0.49, "correction_for_the_hole's_images_already_included_eV": 2.68}}, {"line": "C 1s", "atom": "C2", "which_is": "C in C5H9N2 (which has no bond to the surface), bonded to 3 H and N", "atoms_like_it_with_itself": 2, "bond_lengths_ang": {"H": [1.09, 1.09, 1.1], "N": [1.44]}, "height_over_the_clean_face's_outermost_heavy_atom_ang": 2.2, "binding_energy_eV": {"r²SCAN": 291.07, "HSE06": 291.05, "PBEsol": 290.98}, "shifts": [{"from": "free IMe's C bonded to 3 H and N", "eV": {"r²SCAN": -0.69, "HSE06": -0.72, "PBEsol": -0.76}, "initial-state_part_in_r²SCAN_eV": 1.16, "final-state_part_in_r²SCAN_eV": -1.85}], "in_r²SCAN": {"bader_charge_without_and_with_the_hole_e": [0.38, -0.76], "species'_gain_of_bader_electrons_with_the_hole": 0.24, "range_of_the_like_atoms'_initial-state_shifts_from_this_one_eV": [0.0, 0.12], "correction_for_the_hole's_images_already_included_eV": 2.7}}, {"line": "C 1s", "atom": "C3", "which_is": "C in C5H9N2 (which has no bond to the surface), bonded to H and 2 N", "atoms_like_it_with_itself": 1, "bond_lengths_ang": {"H": [1.08], "N": [1.38, 1.39]}, "height_over_the_clean_face's_outermost_heavy_atom_ang": 2.6, "doubt": "The hole draws much of an electron from the slab, although its species has no bond to the surface. That state may be weak in a spectrum, whose main line would then lie higher.", "binding_energy_eV": {"r²SCAN": 291.17, "HSE06": 291.25, "PBEsol": 291.15}, "shifts": [{"from": "free IMe's C bonded to 2 N", "eV": {"r²SCAN": 1.12, "HSE06": 1.01, "PBEsol": 0.96}, "initial-state_part_in_r²SCAN_eV": 3.31, "final-state_part_in_r²SCAN_eV": -2.19}], "in_r²SCAN": {"bader_charge_without_and_with_the_hole_e": [0.87, -0.32], "species'_gain_of_bader_electrons_with_the_hole": 0.57, "correction_for_the_hole's_images_already_included_eV": 2.64}}, {"line": "C 1s", "atom": "C4", "which_is": "C in C5H9N2 (which has no bond to the surface), bonded to H, C and N", "atoms_like_it_with_itself": 2, "bond_lengths_ang": {"H": [1.08], "C": [1.35], "N": [1.39]}, "height_over_the_clean_face's_outermost_heavy_atom_ang": 3.0, "binding_energy_eV": {"r²SCAN": 290.3, "HSE06": 290.31, "PBEsol": 290.32}, "shifts": [{"from": "free IMe's C bonded to H, C and N", "eV": {"r²SCAN": -0.58, "HSE06": -0.64, "PBEsol": -0.64}, "initial-state_part_in_r²SCAN_eV": 1.29, "final-state_part_in_r²SCAN_eV": -1.87}], "in_r²SCAN": {"bader_charge_without_and_with_the_hole_e": [0.46, -0.81], "species'_gain_of_bader_electrons_with_the_hole": 0.37, "correction_for_the_hole's_images_already_included_eV": 2.81}}, {"line": "Ge 3d5/2", "atom": "Ge5", "which_is": "surface Ge bonded to 2 Ge and Si", "atoms_like_it_with_itself": 1, "bond_lengths_ang": {"Ge": [2.47, 2.48], "Si": [2.48]}, "height_over_the_clean_face's_outermost_heavy_atom_ang": 0.2, "binding_energy_eV": {"r²SCAN": 33.22, "HSE06": 33.28, "PBEsol": 33.33}, "shifts": [{"from": "the substrate's own line", "eV": {"r²SCAN": -0.42, "HSE06": -0.4, "PBEsol": -0.36}, "initial-state_part_in_r²SCAN_eV": -0.36, "final-state_part_in_r²SCAN_eV": -0.06}], "in_r²SCAN": {"bader_charge_without_and_with_the_hole_e": [0.01, -0.37], "correction_for_the_hole's_images_already_included_eV": 2.44}}], "agreement_of_the_functionals": {"shifts_whose_sign_they_agree_on": 5, "shifts_whose_sign_they_disagree_on": 0, "their_mean_span": "0.09 eV, or 12% of the shifts' mean size"}, "clean_face's_top_atoms'_binding_energies_in_r²SCAN_eV": ["Ge bonded to H, 2 Ge and Si, 0.0 Å deep: 33.85", "Ge bonded to H, 2 Si and Ge, 0.0 Å deep: 33.84", "Ge bonded to H and 3 Si, 0.0 Å deep: 33.86", "Ge bonded to Si and 3 Ge, 1.2 Å deep: 33.63"], "structure": {"about": "In Å, with z along the outward normal. The atoms with lines are numbered, and the rest of the species and the slab's nearest atoms follow.", "cell_ang": [[11.067, 0.0, 0.0], [0.0, 11.067, 0.0], [0.0, 0.0, 23.0]], "atoms": ["N1 0.00 0.00 0.00", "C2 -0.36 -1.27 -0.57", "C3 -0.79 1.12 -0.14", "C4 1.30 0.43 0.22", "Ge5 -1.02 1.65 -2.55", "H -1.86 1.05 0.06", "C -0.50 3.52 0.38", "N -0.07 2.15 0.44", "C 1.26 1.75 0.49", "H -1.52 3.61 0.76", "H 0.16 4.14 0.98", "H -0.48 3.89 -0.66", "H 2.05 2.43 0.76", "H 2.13 -0.26 0.21", "H -1.39 -1.51 -0.32", "H -0.25 -1.26 -1.66", "H 0.29 -2.05 -0.17", "H 2.44 9.32 -1.47", "H -3.55 -1.59 -1.43", "Ge -2.00 -0.13 -3.96", "Ge 0.74 2.57 -4.04", "Si -2.76 3.40 -2.81", "H 2.04 4.05 -1.41", "H -0.45 6.51 -1.37", "H -3.18 3.86 -1.44", "Si 1.68 4.40 -2.82", "Ge -0.04 6.14 -2.82", "Si 0.93 7.98 -4.02", "Si 2.75 8.94 -2.88", "H -6.02 0.87 -1.35", "Si -3.85 -1.16 -2.84"]}, "run_times": ["the ground state of a slab in VASP, in PBEsol and then r²SCAN, with its answer to a field (95 atoms): 1,050 s on 16 vCPUs (AMD EPYC).", "the ground state of a slab in VASP, in PBEsol and then r²SCAN and then HSE06 (95 atoms): 929 s on 16 vCPUs (AMD EPYC).", "a core hole of a slab in VASP, in PBEsol and then r²SCAN, 5 runs (95 atoms): 358 to 593 s each on 16 vCPUs (AMD EPYC, Intel Xeon).", "a core hole of a slab in VASP, in PBEsol and then r²SCAN and then HSE06, 5 runs (95 atoms): 877 to 1,166 s each on 16 vCPUs (AMD EPYC)."]}